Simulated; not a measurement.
{"formula": "BaCu2Ga2", "space_group": "C2/c", "property": "electric field gradients and quadrupole couplings", "method": {"name": "r²SCAN", "program": "dft", "known_error": "In our tests on 74 crystals, 83 quadrupole couplings of various elements lay typically 10% from the measured ones, and within 25% four times in five, though small ones can be far off."}, "notes": ["The gradients are for atoms at rest. Vzz is the tensor's principal value of largest size. A coupling is the size of eQVzz/h, for the isotope's tabulated quadrupole moment Q (Stone, IAEA, INDC(NDS)-0833, 2021)."], "caution": "Some of these results are doubtful; see the notes after them.", "values": {"sites": {"Ba": {"Vzz_1e21_V_per_m2": -3.26, "asymmetry": 0.93, "isotope": "137Ba", "quadrupole_coupling_size_MHz": 18.6, "highest_NQR_line_MHz": 10.6}, "Cu": {"Vzz_1e21_V_per_m2": 5.0, "asymmetry": 0.86, "Vzz_axis": "at 85° to its shortest bond (to Ga)", "isotope": "63Cu", "quadrupole_coupling_size_MHz": 26.6, "highest_NQR_line_MHz": 14.9}, "Ga": {"Vzz_1e21_V_per_m2": 7.15, "asymmetry": 0.6, "isotope": "69Ga", "quadrupole_coupling_size_MHz": 29.5, "highest_NQR_line_MHz": 15.6}}}, "structure": {"cell": {"a": 10.694, "b": 7.079, "c": 7.756, "beta": 132.47}, "sites": [["Ba", "4e", 0, 0.1089, 0.25], ["Cu", "8f", 0.1851, 0.3252, 0.0687], ["Ga", "8f", 0.1145, 0.4278, 0.7071]], "relaxed_in": "r²SCAN", "starting_structure": "a calculated one from the Alexandria database"}, "ground_state": {"method": "r²SCAN", "program": "dft", "energy_above_hull_meV_per_atom": 36, "magnetic_order": "none"}, "notes_on_the_results": {"notes": ["By Löwdin's projections, Cu's d orbitals hold 9.72 electrons, and dxy + dx²−y² − (dxz + dyz)/2 − dz² is −0.06, with z along the axis of Vzz. These counts move charge from anions to cations, so they compare only between sites with like neighbours, and to about 0.03 electron. A positive imbalance makes Vzz more positive, but uneven p orbitals, which aren't counted, often outweigh it.", "At Ba and Ga, a coarser mesh of k-points may change the gradient by up to a quarter, or by 0.04 × 10²¹ V/m² where it is small.", "Where the asymmetry is near 1, Vzz's sign and axis say little."]}, "run_times": {"this_property": ["r²SCAN single point with electric field gradients, 2 runs (10 atoms): 24 s (864 k-points) and 41 s (1,872 k-points) on 16 vCPUs (AMD EPYC).", "r²SCAN single point (10 atoms, 448 k-points): 15 s on 16 vCPUs (AMD EPYC).", "Together these used 21 vCPU-minutes."]}}